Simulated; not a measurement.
{"formula": "Fe(BF4)3", "space_group": "P6_3/m", "property": "relaxed structure and formation energy", "method": {"name": "r²SCAN+U+rVV10 (U = 2.5 eV on Fe)", "program": "dft", "known_error": "On oxides and halides with a U in our tests, it missed measured formation enthalpies by 0.03 eV per atom and volumes by 2% on average; but in 131 F-rich crystals, r²SCAN+rVV10, mostly without a U, made every volume smaller than the measured one, by 6% on average. Its competing phases and elements may have used any of our builds. Put on one zero, their energies agreed within 0.13 meV per atom in nine of ten, but about one magnetic run in fifty ended in another state."}, "notes": ["A learned potential took the relaxation's first steps, and DFT finished it. No distortion of lower symmetry was looked for, except any that an order of spins or orbitals brings, so the crystal may be unstable against one.", "The hull is built from a list of measured and predicted phases of these elements, in the same method. Most of those were relaxed by a learned potential and then loosely by DFT, which in a few left the potential's cell as it was.", "The energies of the metals with a U, and of O₂, F₂ and Cl₂, each have a shift that is fitted to measured formation enthalpies.", "In our tests on fluorides of Cr and Co, the method favoured the metal's higher valence by about 0.2 eV per metal atom, which bears on the energy above the hull.", "A label such as F1 counts that element's sites, in the structure's order.", "The formation energy is relative to Fe's fitted energy, α-rhombohedral B and F₂'s fitted energy.", "Our list of phases has no other structure of this formula, so none was compared.", "Its gap is called direct or indirect in the zone of the magnetic cell, which is twice as large as the crystal's primitive cell and folds its bands.", "In our tests on five chlorides and bromides, the gap in r²SCAN with a U was up to 1.5 eV too narrow. We have tested no fluoride, whose gap may be several eV too narrow.", "r²SCAN+U+rVV10 can choose the wrong magnetic order, or give one to a crystal that really has none."], "caution": "Some of these results are doubtful; see the notes after them.", "structure": {"cell": {"a": 9.124, "c": 4.926}, "sites": [["Fe", "2c", "1/3", "2/3", 0.25], ["B", "6h", 0.4032, 0.1061, 0.25], ["F", "6h", 0.2373, 0.0422, 0.25], ["F", "6h", 0.4631, -0.0039, 0.25], ["F", "12i", 0.2209, 0.7431, 0.5147]], "relaxed_in": "r²SCAN+U+rVV10 (U = 2.5 eV on Fe)", "before_relaxation": {"source": "a calculated one from the Alexandria database", "space_group": "P6_3/m", "cell": {"a": 10.109, "c": 4.895}, "sites": [["Fe", "2c", "1/3", "2/3", 0.25], ["B", "6h", 0.4108, 0.1238, 0.25], ["F", "6h", 0.2666, 0.0951, 0.25], ["F", "6h", 0.4381, 0.0049, 0.25], ["F", "12i", 0.2256, 0.7319, 0.5096]]}}, "values": {"formation_energy_eV_per_atom": -2.853, "energy_above_hull_meV_per_atom": 51, "band_gap_eV": 2.85, "gap_is_direct": true, "least_direct_gap_eV": 2.85, "density_g_per_cm3": 2.96, "volume_Å3_per_atom": 11.1, "magnetic_order": "antiferromagnetic", "kind_of_order_is_decided_in_this_method": true, "net_moment_μB_per_formula_unit": 0.0, "dimensions_of_bonding": 1, "is_polar": false, "nearest_neighbours_Å": {"B–F": 1.32, "Fe–F": 1.99}, "neighbours": {"Fe": "9 F (6 at 1.99 and 3 at 2.62 Å)", "B": "4 F (1 at 1.32, 1 at 1.36 and 2 at 1.48 Å)", "F1": "1 B at 1.32 Å", "F2": "1 B at 1.36 Å and 1 Fe at 2.62 Å (B–F–Fe 137°)", "F3": "1 B at 1.48 Å and 1 Fe at 1.99 Å (B–F–Fe 148°)"}, "lowest_mixture_of_other_formulas": [{"formula": "BF3", "space_group": "P2_1/c", "share_of_atoms": 0.75, "formation_energy_eV_per_atom": -2.993, "structure_is_from": "the Materials Project"}, {"formula": "FeF3", "space_group": "R-3c", "share_of_atoms": 0.25, "formation_energy_eV_per_atom": -2.635, "structure_is_from": "the Materials Project"}], "energy_above_that_mixture_meV_per_atom": 51}, "notes_on_the_results": {"notes": ["The crystal's relaxation moved far from the starting structure.", "Through its 9 F, Fe shares corners with 9 B. Through its 4 F, B shares corners with 3 Fe.", "The strongest bonds, judged by their lengths, form chains, and the shortest contact between those is F–F at 2.54 Å.", "Occupations of the d shells' natural orbitals, out of 1 for each spin, with U = 2.5 eV on Fe: Fe, majority 0.99 × 5 and minority 0.16 × 2, 0.09 × 2, 0.08."]}, "run_times": {"relaxation_and_ground_state": ["The learned potential PET-OMat, first guess at the structure, which DFT may not use (32 atoms): 12 s on 4 vCPUs (AMD EPYC).", "r²SCAN+U+rVV10 single point, 13 runs (spin-polarised): from 6 s (32 atoms, 36 k-points, light settings) to 27 s (64 atoms, 48 k-points, light settings) on 16 vCPUs (AMD EPYC), summing to 2.8 min.", "r²SCAN+U+rVV10 relaxation, 6 runs (spin-polarised): from 15 s (32 atoms, 45 k-points, 2 steps) to 57 s (64 atoms, 3×3×3 k-mesh, 11 steps) on 16 vCPUs (AMD EPYC), summing to 2.7 min.", "r²SCAN+U+rVV10 single point (32 atoms, 36 k-points, light settings): 28 s on 4 vCPUs (AMD EPYC).", "r²SCAN+U+rVV10 single point with band energies, 2 runs (64 atoms, 4×4×4 k-mesh, spin-polarised): 51 s (bands at 25 k-points) and 73 s (bands at 50 k-points) on 16 vCPUs (AMD EPYC).", "Together these used 2.1 vCPU-hours."]}}